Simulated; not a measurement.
{"formula": "Sc5Ni2Ag", "space_group": "I4/mcm", "property": "electric field gradients and quadrupole couplings", "method": {"name": "r²SCAN", "program": "our DFT code", "known_error": "In our tests on 74 crystals, none a known magnet or with a U, 83 quadrupole couplings lay typically 10% from the measured ones, but small ones can be far off, and in four salts with nearly degenerate d orbitals Fe's Mössbauer splittings were mostly 1.6 to 3 times too large."}, "notes": ["The gradients are for atoms at rest. Vzz is the tensor's principal value of largest size. A coupling is the size of eQVzz/h, for the isotope's tabulated quadrupole moment Q (Stone, IAEA, INDC(NDS)-0833, 2021). A site's number counts its element's sites in the structure's order.", "The gradient at Ni is less sure than the known error says. In our repeats of gradients over 0.3 × 10²¹ V/m² that passed our other checks, our DFT code's and VASP's sizes differed by over a quarter at 17 of 48 sites of Ni and 12 of 44 of Ir, against 4% of all others.", "The gradients are those of the magnetic state, whose order, uneven filling of the orbitals or slight distortion can give a site a gradient or an asymmetry that the structure's symmetry forbids. Where it makes a site's atoms differ, the largest is given. An NQR line leaves out the hyperfine field of that order, which would split it."], "caution": "Some of these results are doubtful; see the notes after them.", "values": {"sites": {"Sc1": {"Vzz_1e21_V_per_m2": 2.97, "asymmetry": 0.0, "Vzz_axis": "along c (towards a neighbouring Ag)", "isotope": "45Sc", "quadrupole_coupling_size_MHz": 15.8, "highest_NQR_line_MHz": 3.39}, "Sc2": {"Vzz_1e21_V_per_m2": 0.44, "asymmetry": 1.0, "isotope": "45Sc", "quadrupole_coupling_size_MHz": 2.32, "highest_NQR_line_MHz": 0.443}, "Ni": {"Vzz_1e21_V_per_m2": -3.77, "asymmetry": 0.36, "isotope": "61Ni", "quadrupole_coupling_size_MHz": 14.8, "highest_NQR_line_MHz": 7.54}, "Ag": {"Vzz_1e21_V_per_m2": 2.18, "asymmetry": 0.0}}}, "structure": {"cell": {"a": 7.196, "c": 11.977}, "sites": [["Sc", "4c", 0, 0, 0], ["Sc", "16l", 0.1592, 0.6592, 0.1367], ["Ni", "8h", 0.3697, 0.8697, 0], ["Ag", "4a", 0, 0, 0.25]], "relaxed_in": "r²SCAN", "starting_structure": "a calculated one from the Alexandria database"}, "ground_state": {"method": "r²SCAN", "program": "our DFT code", "energy_above_hull_meV_per_atom": 28, "magnetic_order": "ferromagnetic", "kind_of_order_is_decided_in_this_method": false}, "notes_on_the_results": {"notes": ["At Ni and Ag, a coarser mesh of k-points may change the gradient by up to a quarter, or by 0.04 × 10²¹ V/m² where it is small.", "Where the asymmetry is near 1, Vzz's sign and axis say little.", "The remaining notes are on the crystal's structure and ground state.", "The magnetic order is undecided, since a rougher run with opposed spins, which are slight within the atomic spheres, ended near or below parallel spins and wasn't followed up. DFT often gives a metal weak moments that the real one lacks, so this one's may not be real."]}, "run_times": {"this_property": ["Our DFT code, r²SCAN single point with electric field gradients, 2 runs (16 atoms, spin-polarised): 48 s (600 k-points) and 74 s (7×7×7 k-mesh) on 16 vCPUs."]}}